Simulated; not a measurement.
{"formula": "Ti3RhPd2", "space_group": "Pmmm", "property": "orbital make-up of the electronic states", "method": {"name": "r²SCAN, with Löwdin's projections of the states", "program": "our DFT code", "known_error": "In our tests on 61 crystals, our DFT code and VASP agreed within 0.05 eV on a centre and 1 point on a share nine times in ten, but another choice of orbitals often changes a share by 10 to 60% of itself, and typically moves a centre by 0.1 eV, or by 0.3 for an early metal's d and 0.7 for a metal's p."}, "notes": ["Our DFT code projects the states on free atoms' orbitals, made orthogonal by Löwdin's method, and our own script averages over energy, so counts and shares are approximate.", "A shell's centre is the mean energy of the middle 80% of its filled states, over all its element's atoms, and its marks are the means around their 10% and 90% points. Its count includes its share of the bonds, so a formally empty shell has one too.", "Energies are from the Fermi level, and states are counted down to −12 eV, or −17 for Ti 3d. A shell may have gaps between its marks, so its centre is a mean and needn't be a level. Weight in a distant band can pull a mark far out, and the centre too.", "Densities of states are of both spins, and are converged to about 5%, except beside narrow peaks and in dips. Those at the Fermi level are averaged over about 0.1 eV, so beside a steep edge they take in its tail.", "The rest of the states lies in shells that aren't named, such as most elements' outer s, or in no orbital, as between the atoms. Most metals' empty p shells aren't projected on, so their neighbours' counts and shares take in part of that weight.", "The remaining notes are on the crystal's structure and ground state.", "r²SCAN can give a metal moments that are too large, or that the real one lacks, and can choose the wrong order."], "caution": "The crystal's structure or ground state is in some doubt; see the notes after the results.", "values": {"filled_shells": {"Ti 3d": {"electrons_per_atom": 2.8, "centre_eV": -1.97, "lower_mark_eV": -4.7, "upper_mark_eV": -0.2}, "Rh 4d": {"electrons_per_atom": 8.3, "centre_eV": -3.08, "lower_mark_eV": -4.6, "upper_mark_eV": -1.5}, "Pd 4d": {"electrons_per_atom": 9.2, "centre_eV": -3.94, "lower_mark_eV": -5.1, "upper_mark_eV": -2.4}}, "states_at_the_fermi_level_per_eV_per_atom": 0.96, "mean_states_per_eV_per_atom_in_ranges_from_the_fermi_level": {"−1.5 to 0 eV": 0.77, "−0.3 to 0 eV": 0.93, "0 to 0.3 eV": 0.93, "0 to 1.5 eV": 1.11}, "shares_at_the_fermi_level_percent": {"Ti 3d": 72, "Pd 4d": 9, "Rh 4d": 6, "the rest": 13}, "states_at_the_fermi_level_per_eV_per_atom_of_its_element": {"Ti 3d": 1.37, "Rh 4d": 0.35, "Pd 4d": 0.26}}, "structure": {"cell": {"a": 2.879, "b": 3.699, "c": 8.578}, "sites": [["Ti", "1a", 0, 0, 0], ["Ti", "2q", 0, 0, 0.34], ["Rh", "1h", 0.5, 0.5, 0.5], ["Pd", "2t", 0.5, 0.5, 0.1667]], "relaxed_in": "r²SCAN", "starting_structure": "a calculated one from the Alexandria database"}, "ground_state": {"method": "r²SCAN", "program": "our DFT code", "energy_above_hull_meV_per_atom": 51, "magnetic_order": "ferromagnetic", "kind_of_order_is_decided_in_this_method": false}, "notes_on_the_results": {"notes": ["Within 1.5 eV of the Fermi level the density of states, per eV and atom and averaged over about 0.1 eV, is highest (1.42) at +1.20 eV. Within 1.5 eV of the Fermi level it is lowest (0.57) at −1.25 eV.", "The remaining notes are on the crystal's structure and ground state.", "The crystal's relaxation began in space group P4/mmm with 6 atoms in the primitive cell, and didn't keep that symmetry.", "The magnetic order is undecided, since an order that lay near or below parallel spins in rougher runs has no final run on this structure."]}, "run_times": {"this_property": ["Our DFT code, r²SCAN single point with density of states (12 atoms, 240 k-points, 1,656-point k-mesh for the density of states, spin-polarised): 6.1 min on 4 vCPUs (Intel Xeon)."]}}